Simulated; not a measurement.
{"subject": "A step of wet etching: the Al–N bond of Al(OH)₂(H₂O)–NH₂, attacked in water by H₂O₂, as an oxidant, with 3 further water molecules", "context": "The cluster is a free molecule that stands for one site of AlN, with no lattice to hold it. A metal starts with at most four neighbours here, fewer than it has in many solids, and so may react far more easily than its film. Its levels include its uptake of water, which is taken to be fast, so they aren't like for like with a nonmetal's. It can take up only the case's own few waters, which it shares with any second metal, so it may still have too few. The etchant is met in peroxide baths. Clusters and etchants are crossed systematically, so this needn't be a workable etch, and one step's rate isn't a film's etch rate.", "cluster_smiles": "[OH][Al:1]([OH])(<-[OH2])[NH2:2]", "etchant_smiles": "[OH:3][OH:4]", "numbered_atoms": "1 is the centre, 2 leaves it, and 3 or an atom like it attacks, and parts from 4. Protons on N, O, S and halogens are free to move, so the names are of the starting forms.", "total_charge": 0, "method": {"search": "A learned potential (OrbMol-v2), with a correction for the solvent that we fitted to DFT, searched at random for the complexes, intermediates and saddles, with protons passing directly or by way of the other molecules. It kept only paths on which the named etchant breaks the named bond, though a water may bind the centre too, and which leave the cluster's other bonds whole. So an attack by another of the molecules, on another bond or on a capping group may be faster. Most of that search ran on a quicker network that we taught to copy the potential, which then refined the lowest. A second search tried more of the waters on each metal, and other ways of sharing them and their protons, at the minima and saddles of the likelier paths, and a third did so again at those that then seemed to decide the barrier. DFT converged those that seemed clearly lower, and ωB97M-V chose among them. B3LYP-D4 binds each of a metal's ligands about 10 kJ/mol more weakly than ωB97M-V. That, and its liking for H₃O⁺, were then allowed for in choosing those forms, the paths and the side wells. A further search sought only a 1,2-shift, in which the oxidant's O binds one end of the bond, and the other end moves on to it as the oxidant splits. All structures are closed shells, so no path by way of radicals, or of the solid's own electrons and holes, was searched.", "structures_and_vibrations": "B3LYP-D4 in PySCF, in a C-PCM continuum of water with SMD's radii (but at least 2 Å for metals), then converged the lowest candidates, followed each saddle downhill to both its ends by relaxations in short steps, and gave the vibrations, by differences of its forces. Its basis is def2-SVP on H to F, and def2-TZVP on heavier atoms without the main groups' f functions, with diffuse functions on N, chalcogens and halogens. Every structure, vibration and energy here is from DFT or beyond. ", "energies": "Final energies are single points by PySCF, in the def2-TZVPD basis with density fitting, in SMD's continuum of water at 25 °C, with SMD18's radii for Br and I and at least 2 Å for each metal. Elements past Kr have def2's scalar-relativistic core potentials, and there is no other relativity, no spin–orbit coupling and no counterpoise correction. The second continuum is C-PCM, with 1.2 times the van der Waals radii (1.32 Å for H, and at least 2.4 Å for metals) and no surface tensions. The values in a vacuum are on the same structures. There most ions with two or more negative charges don't bind their last electrons, which only the basis holds in. CCSD(T) is a composite estimate of its basis limit in a vacuum, with ωB97M-V's solvation energy added: Hartree–Fock in quadruple zeta, MP2's correlation extrapolated from triple and quadruple zeta (both by PySCF), and Psi4's DLPNO-CCSD(T) less its local MP2 in triple zeta, with its normal cut-offs, but for a tight one on pairs and looser ones on triples. The bases are jun-cc-pV(n+d)Z for H, B to F and Al to Cl, cc-pwCVnZ for the d block, and aug-cc-pwCVnZ less its highest diffuse shell for the heavier p block, with core potentials from Cu on. The d block's outer cores and the heavier p block's d shells are correlated, and other cores are frozen. On 14 small reactions of ours, the local approximation was 0.014 eV (0.6% of their mean size) from canonical CCSD(T) on average, and at most 0.04 eV (3%), and bound every complex a little too weakly.", "charges_and_bond_orders": "Charges, Wiberg's bond orders (both in intrinsic atomic orbitals) and frontier levels are ωB97M-V's in SMD. Atoms are numbered by their lines in that point's own structure, and angles are in degrees.", "free_energies": "A free energy adds to each method's energy the zero-point and thermal terms of a rigid rotor and harmonic oscillator, with Grimme's free-rotor entropy for soft modes, at 1 mol/L. Each state is the lowest arrangement that was found for it, with no symmetry number or entropy of conformers, so values are for one bond. Changes of conformer and of hydrogen bonds, the moves of protons away from an intermediate's centre or within the reactants' and products' complexes, and a metal's uptake of water are all taken to be fast.", "barriers_and_rates": "The barrier is the largest rise in free energy along the path, from the separate reactants, their complex, or any intermediate that is reached before that rise's top. B3LYP-D4, with estimated thermal terms, judges which minima off the path are so reached. But where such a minimum seemed deep enough to raise the barrier, and its way in lay within about 30 kJ/mol of that top, ωB97M-V at 25 °C settles it for all methods. Every method's barrier is along the path that is lowest by ωB97M-V, which needn't be its own lowest. Rates are Eyring's, with no tunnelling or recrossing. The continuum is that of pure water at 25 °C at every temperature, which is a rough stand-in for a hot or concentrated bath, and its own entropy is counted in the energy. Bringing molecules together costs a gas's entropy here, so a barrier from the separate reactants probably grows too fast with temperature, by roughly 15 kJ/mol in 100 K, and these rates give no reliable activation energy."}, "known_errors": "These calculations missed their check against measurements, in every method. On 31 measured rates of molecules in water, ωB97M-V's barriers are 13 kJ/mol (17%) off on average, which is over a hundredfold in rate. It orders 49 of 53 clearly different pairs of molecules' rates rightly, but its differences are about as far off as the measured ones are large. Against 19 etch rates of Si, Ge and their compounds, each taken as one site's barrier, it's 27 kJ/mol (30%) off, and orders only 16 of 21 clear pairs rightly, so it doesn't predict selectivities. Its 22 activation energies are 30 kJ/mol (51%) too low on average. No molecule tested an oxidation, fluoride's attack on Si, or any bond of Si or Ge but Si–O, and nothing tested HfO₂, ZrO₂, a low-k film or any III–V compound but AlN. For metals, ωB97M-V's barriers are 15 kJ/mol (29%) too low on average for eight exchanges on dissolved Al and Ga. Against nine etch rates of metals' oxides they are 44 (54%) too low, and order only 8 of 14 clear pairs rightly. In our oxidations by peroxides, ωB97M-V is on average 14 kJ/mol (about 12% of the barrier) above CCSD(T) at 100 highest saddles whose O–O is over 1.7 Å, by up to 49, but on average level with it at 292 shorter ones. So a barrier with a long O–O is probably too high, and its choice between two mechanisms with unlike O–O lengths is unreliable. The products' complex is the lowest oxidised form that was found, which may lie further steps beyond the last saddle. In our own tests, three new searches in place of the one, with an earlier and less thorough way of following them up, moved 102 barriers by 4 kJ/mol (6%) on average, 13 of them by over 10, and by at most 26. Converging and vibrating the structures again in a triple-zeta basis on every atom moved 21 smaller cases' barriers by 1.2 kJ/mol (1.4%) on average, and by at most 4. The forces leave out the grid's response. Adding it, on a finer grid, moved 34 structures' free energies by 0.3 kJ/mol on average (0.4% of a typical barrier), and by at most 3.", "separate_reactants": {"about": "The zero of every level is the cluster alone at 1 mol/L, and the etchant together with its waters at 1 mol/L, each in the continuum. The cluster's form has NH₃(Al) and OH(Al) in place of the named form's NH₂(Al) and OH₂(Al), since none was found that is clearly lower by ωB97M-V. Its metal has taken up no more water there, so the other levels include any that it then binds.", "cluster": {"centre": "Al2", "centre's_charge": 1.56, "centre's_neighbours": [{"atoms": "Al2–N1", "group": "NH₃, which leaves", "length_ang": 1.962, "bond_order": 0.38, "charge": -0.83, "hydrogen_bonds_accepted": 0}, {"atoms": "Al2–O3", "group": "OH", "length_ang": 1.749, "bond_order": 0.64, "charge": -1.0, "hydrogen_bonds_accepted": 0, "angle_from_the_leaving_atom": 107}, {"atoms": "Al2–O4", "group": "OH", "length_ang": 1.744, "bond_order": 0.64, "charge": -1.0, "hydrogen_bonds_accepted": 0, "angle_from_the_leaving_atom": 100}, {"atoms": "Al2–O5", "group": "OH", "length_ang": 1.749, "bond_order": 0.64, "charge": -1.0, "hydrogen_bonds_accepted": 0, "angle_from_the_leaving_atom": 106}], "highest_filled_eV": -10.86, "lowest_empty_eV": 0.547}, "etchant_with_its_waters": {"molecules": "H₂O₂ + 3 H₂O", "highest_filled_eV": -10.452}}, "mechanism": "oxidation in several steps", "lowest_path_found": [{"point": "the reactants' complex", "molecules": "AlH₈NO₄ + H₂O₂ + 2 H₂O", "free_energy_at_25_C_kJ_per_mol": {"ωB97M-V": 6.9, "PBE0-D3(BJ)": 5.5, "r²SCAN-D4": -4.8, "LC-ωPBE-D3(BJ)": 10.0, "CCSD(T)": 11.5, "ωB97M-V in C-PCM": -2.0}, "energy_without_thermal_terms_by_ωB97M-V_kJ_per_mol": -67.6, "centre": "Al2", "centre's_charge": 1.48, "centre's_neighbours": [{"atoms": "Al2–N5", "group": "NH₃, which leaves", "length_ang": 2.052, "bond_order": 0.35, "charge": -0.8, "hydrogen_bonds_accepted": 0}, {"atoms": "Al2–O1", "group": "OH", "length_ang": 1.774, "bond_order": 0.62, "charge": -1.0, "hydrogen_bonds_accepted": 0, "angle_from_the_leaving_atom": 89}, {"atoms": "Al2–O3", "group": "OH", "length_ang": 1.808, "bond_order": 0.52, "charge": -0.9, "hydrogen_bonds_accepted": 2, "angle_from_the_leaving_atom": 93}, {"atoms": "Al2–O4", "group": "OH₂", "length_ang": 2.016, "bond_order": 0.33, "charge": -0.72, "hydrogen_bonds_accepted": 0, "angle_from_the_leaving_atom": 179}, {"atoms": "Al2–O10", "group": "OH", "length_ang": 1.792, "bond_order": 0.56, "charge": -0.93, "hydrogen_bonds_accepted": 1, "angle_from_the_leaving_atom": 93}]}, {"point": "saddle 1", "what": "Between the two ends of its descents, Al2–O7 forms, H11 moves from O9 to O1 and H22 moves from O7 to O9.", "unstable_mode_per_cm": "1216i", "that_mode_mostly_changes": ["O9–H11", "O1–H11", "O7–H22", "O9–H22"], "free_energy_at_25_C_kJ_per_mol": {"ωB97M-V": 50.9, "PBE0-D3(BJ)": 42.7, "r²SCAN-D4": 27.8, "LC-ωPBE-D3(BJ)": 46.7, "CCSD(T)": 59.5, "ωB97M-V in C-PCM": 42.8}, "energy_without_thermal_terms_by_ωB97M-V_kJ_per_mol": 9.5, "centre": "Al2", "centre's_charge": 1.48, "centre's_neighbours": [{"atoms": "Al2–N5", "group": "NH₃, which leaves", "length_ang": 2.025, "bond_order": 0.37, "charge": -0.8, "hydrogen_bonds_accepted": 0}, {"atoms": "Al2–O1", "group": "OH₂", "length_ang": 1.839, "bond_order": 0.46, "charge": -0.82, "hydrogen_bonds_accepted": 0, "angle_from_the_leaving_atom": 91}, {"atoms": "Al2–O3", "group": "OH", "length_ang": 1.775, "bond_order": 0.57, "charge": -0.96, "hydrogen_bonds_accepted": 1, "angle_from_the_leaving_atom": 95}, {"atoms": "Al2–O4", "group": "OH", "length_ang": 1.759, "bond_order": 0.64, "charge": -1.0, "hydrogen_bonds_accepted": 0, "angle_from_the_leaving_atom": 91}, {"atoms": "Al2–O7", "group": "O(O)", "length_ang": 2.069, "bond_order": 0.32, "charge": -0.44, "hydrogen_bonds_accepted": 2, "angle_from_the_leaving_atom": 177}], "other_changing_bonds": [{"atoms": "O1–H11", "length_ang": 1.205, "bond_order": 0.42}, {"atoms": "O7–H22", "length_ang": 1.214, "bond_order": 0.41}, {"atoms": "O9–H11", "length_ang": 1.215, "bond_order": 0.42}, {"atoms": "O9–H22", "length_ang": 1.207, "bond_order": 0.43}]}, {"point": "intermediate 1", "what": "an intermediate with the bond whole, and a new group other than water on the metal", "molecules": "AlH₈NO₅ + 3 H₂O", "free_energy_at_25_C_kJ_per_mol": {"ωB97M-V": 20.0, "PBE0-D3(BJ)": 22.1, "r²SCAN-D4": 10.2, "LC-ωPBE-D3(BJ)": 25.4, "CCSD(T)": 26.7, "ωB97M-V in C-PCM": 16.9}, "energy_without_thermal_terms_by_ωB97M-V_kJ_per_mol": -54.8, "centre": "Al2", "centre's_charge": 1.46, "centre's_neighbours": [{"atoms": "Al2–N5", "group": "NH₃, which leaves", "length_ang": 2.032, "bond_order": 0.35, "charge": -0.8, "hydrogen_bonds_accepted": 0}, {"atoms": "Al2–O1", "group": "OH₂", "length_ang": 2.005, "bond_order": 0.33, "charge": -0.71, "hydrogen_bonds_accepted": 0, "angle_from_the_leaving_atom": 176}, {"atoms": "Al2–O3", "group": "OH", "length_ang": 1.767, "bond_order": 0.63, "charge": -0.99, "hydrogen_bonds_accepted": 0, "angle_from_the_leaving_atom": 91}, {"atoms": "Al2–O4", "group": "OH", "length_ang": 1.789, "bond_order": 0.56, "charge": -0.96, "hydrogen_bonds_accepted": 1, "angle_from_the_leaving_atom": 90}, {"atoms": "Al2–O7", "group": "O(O)", "length_ang": 1.838, "bond_order": 0.5, "charge": -0.57, "hydrogen_bonds_accepted": 1, "angle_from_the_leaving_atom": 84}]}, {"point": "saddle 2", "what": "Between the two ends of its descents, N5–O7 forms, Al2–N5 breaks, O6–O7 breaks and H14 moves from O4 to O6.", "unstable_mode_per_cm": "493i", "that_mode_mostly_changes": ["O6–O7", "N5–O7"], "free_energy_at_25_C_kJ_per_mol": {"ωB97M-V": 150.7, "PBE0-D3(BJ)": 134.6, "r²SCAN-D4": 96.4, "LC-ωPBE-D3(BJ)": 175.5, "CCSD(T)": 152.7, "ωB97M-V in C-PCM": 138.2}, "energy_without_thermal_terms_by_ωB97M-V_kJ_per_mol": 97.5, "centre": "Al2", "centre's_charge": 1.52, "centre's_neighbours": [{"atoms": "Al2–N5", "group": "NH₃, which leaves", "length_ang": 2.565, "bond_order": 0.12, "charge": -0.67, "hydrogen_bonds_accepted": 0}, {"atoms": "Al2–O1", "group": "OH", "length_ang": 1.761, "bond_order": 0.59, "charge": -0.94, "hydrogen_bonds_accepted": 1, "angle_from_the_leaving_atom": 87}, {"atoms": "Al2–O3", "group": "OH", "length_ang": 1.76, "bond_order": 0.58, "charge": -0.94, "hydrogen_bonds_accepted": 1, "angle_from_the_leaving_atom": 88}, {"atoms": "Al2–O4", "group": "OH", "length_ang": 1.785, "bond_order": 0.55, "charge": -0.94, "hydrogen_bonds_accepted": 1, "angle_from_the_leaving_atom": 151}, {"atoms": "Al2–O7", "group": "O(O)", "length_ang": 1.839, "bond_order": 0.47, "charge": -0.5, "hydrogen_bonds_accepted": 0, "angle_from_the_leaving_atom": 53}], "other_changing_bonds": [{"atoms": "N5–O7", "length_ang": 2.055, "bond_order": 0.33}, {"atoms": "O6–O7", "length_ang": 1.774, "bond_order": 0.62}]}, {"point": "the products' complex", "molecules": "AlH₄O₄⁻ + H₄NO⁺ + 3 H₂O", "free_energy_at_25_C_kJ_per_mol": {"ωB97M-V": -88.3, "PBE0-D3(BJ)": -99.8, "r²SCAN-D4": -98.6, "LC-ωPBE-D3(BJ)": -91.4, "CCSD(T)": -84.1, "ωB97M-V in C-PCM": -102.1}, "energy_without_thermal_terms_by_ωB97M-V_kJ_per_mol": -154.6, "centre": "Al2", "centre's_charge": 1.53, "centre's_neighbours": [{"atoms": "Al2–N5", "group": "NH₃(O), which leaves", "length_ang": 3.982, "bond_order": 0, "charge": -0.24, "hydrogen_bonds_accepted": 0}, {"atoms": "Al2–O1", "group": "OH", "length_ang": 1.757, "bond_order": 0.64, "charge": -0.99, "hydrogen_bonds_accepted": 0}, {"atoms": "Al2–O3", "group": "OH", "length_ang": 1.774, "bond_order": 0.57, "charge": -0.94, "hydrogen_bonds_accepted": 1}, {"atoms": "Al2–O4", "group": "OH", "length_ang": 1.764, "bond_order": 0.58, "charge": -0.95, "hydrogen_bonds_accepted": 1}, {"atoms": "Al2–O10", "group": "OH", "length_ang": 1.79, "bond_order": 0.52, "charge": -0.89, "hydrogen_bonds_accepted": 2}]}], "barrier": {"at_25_C_kJ_per_mol": {"ωB97M-V": 150.7, "PBE0-D3(BJ)": 134.6, "r²SCAN-D4": 101.2, "LC-ωPBE-D3(BJ)": 175.5, "CCSD(T)": 152.7, "ωB97M-V in C-PCM": 140.2}, "range_over_the_methods_kJ_per_mol": 74.3, "that_range_as_percent_of_ωB97M-V's_barrier": 49, "by_ωB97M-V_it_runs": "from the separate reactants to saddle 2", "its_parts_by_ωB97M-V_kJ_per_mol": {"energy_in_a_vacuum": -23.7, "the_continuum": 121.2, "zero_point_energy": 0.9, "thermal_enthalpy": -1.7, "minus_T_times_entropy": 53.9}, "the_same_rise_by_the_structures'_B3LYP-D4_kJ_per_mol": 124.4}, "rates": [{"celsius": 25, "barrier_by_ωB97M-V_kJ_per_mol": 150.7, "log10_of_the_rate_per_second_with_1_mol_per_L_of_etchant": {"ωB97M-V": -13.6, "PBE0-D3(BJ)": -10.8, "r²SCAN-D4": -4.9, "LC-ωPBE-D3(BJ)": -18.0, "CCSD(T)": -14.0, "ωB97M-V in C-PCM": -11.8}}, {"celsius": 80, "barrier_by_ωB97M-V_kJ_per_mol": 161.2, "log10_of_the_rate_per_second_with_1_mol_per_L_of_etchant": {"ωB97M-V": -11.0, "PBE0-D3(BJ)": -8.6, "r²SCAN-D4": -3.0, "LC-ωPBE-D3(BJ)": -14.6, "CCSD(T)": -11.3, "ωB97M-V in C-PCM": -9.1}}], "rival_saddles": [{"between_the_same_states_as": "saddle 2", "point": "saddle 3", "what": "Between the two ends of its descents, Al2–O7 forms, N5–O6 forms, Al2–N5 breaks and O6–O7 breaks.", "unstable_mode_per_cm": "442i", "that_mode_mostly_changes": ["N5–O6", "O6–O7"], "free_energy_at_25_C_kJ_per_mol": {"ωB97M-V": 181.1, "PBE0-D3(BJ)": 172.4, "r²SCAN-D4": 140.7, "LC-ωPBE-D3(BJ)": 208.5, "CCSD(T)": 176.9, "ωB97M-V in C-PCM": 171.4}, "energy_without_thermal_terms_by_ωB97M-V_kJ_per_mol": 129.7, "centre": "Al2", "centre's_charge": 1.61, "centre's_neighbours": [{"atoms": "Al2–N5", "group": "NH₃, which leaves", "length_ang": 2.897, "bond_order": 0.1, "charge": -0.77, "hydrogen_bonds_accepted": 0}, {"atoms": "Al2–O1", "group": "OH", "length_ang": 1.715, "bond_order": 0.71, "charge": -0.97, "hydrogen_bonds_accepted": 0, "angle_from_the_leaving_atom": 105}, {"atoms": "Al2–O3", "group": "OH", "length_ang": 1.72, "bond_order": 0.66, "charge": -0.94, "hydrogen_bonds_accepted": 1, "angle_from_the_leaving_atom": 97}, {"atoms": "Al2–O6", "group": "O(O)", "length_ang": 1.747, "bond_order": 0.46, "charge": -0.5, "hydrogen_bonds_accepted": 1, "angle_from_the_leaving_atom": 51}, {"atoms": "Al2–O7", "group": "OH(O)", "length_ang": 1.922, "bond_order": 0.32, "charge": -0.53, "hydrogen_bonds_accepted": 1, "angle_from_the_leaving_atom": 106}], "other_changing_bonds": [{"atoms": "N5–O6", "length_ang": 2.257, "bond_order": 0.17}, {"atoms": "O6–O7", "length_ang": 1.7, "bond_order": 0.81}]}], "net_reaction": {"about": "That bond's reaction with the neutral reagent, between separate molecules in the continuum with no explicit water, each at 1 mol/L but for water, which is pure. The form of [NH2][Al]([OH])([OH])<-[OH2] that is used has NH₃(Al) and OH(Al) in place of the named form's NH₂(Al) and OH₂(Al), since none was found that is clearly lower by ωB97M-V. The form of N[O][Al]([OH])([OH])<-[OH2] that is used has NH₃(O) and OH(Al) in place of the named form's NH₂(O) and OH₂(Al), since none was found that is clearly lower by ωB97M-V. The path's own products may differ from these, as by taking up water. Against eight measured equilibria, ωB97M-V's net reactions are 28 kJ/mol (109%) too favourable for the four in which HF replaces a borate's OH, and 6 (47%) off on average for the rest.", "smiles": "OO + [NH2][Al]([OH])([OH])<-[OH2] >> N[O][Al]([OH])([OH])<-[OH2] + O", "free_energy_at_25_C_kJ_per_mol": {"ωB97M-V": -91.8, "PBE0-D3(BJ)": -93.1, "r²SCAN-D4": -90.1, "LC-ωPBE-D3(BJ)": -94.6, "CCSD(T)": -93.2, "ωB97M-V in C-PCM": -97.8}, "energy_without_thermal_terms_by_ωB97M-V_kJ_per_mol": -111.2}, "starts_in_the_search": 9177, "series": ["Al(OH)₂(H₂O) bound to an element of group V, in which what changes is the group that leaves", "M(OH)₂(H₂O)–NH₂, in which what changes is the element M", "Al(OH)₂(H₂O)–NH₂ with each etchant"], "structures_ang": {"the separate cluster": ["N 0.044 1.332 0.649", "Al 0.070 -0.486 -0.088", "O 0.920 -0.395 -1.613", "O 0.984 -1.314 1.146", "O -1.597 -1.011 -0.168", "H -0.471 1.987 0.052", "H -0.399 1.371 1.574", "H 0.423 -0.130 -2.399", "H 1.140 -2.263 1.052", "H 0.987 1.721 0.762", "H -2.101 -0.812 -0.968"], "the reactants' complex": ["O 1.264 1.048 -2.149", "Al 0.768 0.632 -0.498", "O 0.622 -1.109 -0.032", "O -1.167 0.562 -1.058", "N 2.736 0.722 0.077", "O -2.592 0.602 1.263", "O -1.932 1.588 2.088", "O -1.193 -2.101 -1.776", "O -1.222 -1.586 1.866", "O 0.260 1.871 0.693", "H 0.551 1.162 -2.791", "H 1.433 -1.584 0.195", "H -1.372 -0.300 -1.493", "H -1.791 0.622 -0.289", "H 3.133 1.656 -0.064", "H 3.321 0.081 -0.467", "H -1.672 -2.412 1.633", "H 0.945 2.293 1.226", "H -0.795 -2.315 -2.633", "H -0.428 -1.945 -1.164", "H -2.172 -0.261 1.563", "H 2.890 0.488 1.062", "H -1.068 1.744 1.582", "H -0.521 -1.459 1.166"], "saddle 1": ["O 1.278 -0.698 0.660", "Al 0.324 0.869 0.779", "O -1.183 0.843 1.717", "O 0.825 2.221 -0.229", "N 1.487 1.515 2.305", "O -2.116 -0.416 -0.300", "O -0.840 0.106 -0.752", "O -1.037 -4.103 -0.800", "O 0.475 -1.825 -1.283", "O -1.149 2.110 -2.587", "H 1.045 -1.373 -0.310", "H -1.172 0.816 2.682", "H 0.367 2.346 -1.074", "H 1.025 -1.723 -2.075", "H 1.481 0.895 3.121", "H 1.181 2.434 2.640", "H -2.094 -0.073 0.637", "H 2.195 -0.764 0.962", "H -1.889 -3.742 -0.514", "H -0.490 -3.309 -0.997", "H 2.468 1.625 2.032", "H -0.259 -0.874 -1.172", "H -0.799 1.804 -3.437", "H -1.122 1.316 -2.003"], "intermediate 1": ["O 2.018 -0.339 0.794", "Al 0.635 -1.100 -0.442", "O 1.803 -2.187 -1.203", "O -0.330 -1.573 0.988", "N -0.854 -1.771 -1.651", "O 1.130 1.670 -1.026", "O 0.276 0.519 -1.234", "O -2.224 1.452 -0.934", "O -1.766 0.643 1.704", "O 0.683 1.773 1.721", "H 1.662 0.440 1.304", "H 2.704 -2.196 -0.854", "H 0.168 -1.667 1.810", "H -1.332 -0.217 1.462", "H -0.651 -1.647 -2.646", "H -1.012 -2.773 -1.508", "H 0.953 1.913 -0.087", "H 2.845 -0.038 0.385", "H -2.204 2.407 -1.095", "H -1.295 1.137 -1.110", "H -1.751 -1.310 -1.477", "H -2.066 0.998 0.837", "H 0.859 2.414 2.425", "H -0.255 1.452 1.836"], "saddle 2": ["O 0.542 1.705 -1.917", "Al -0.279 0.560 -0.860", "O 0.310 -1.073 -1.154", "O -2.029 0.557 -1.212", "N 1.684 0.872 0.762", "O -2.103 1.059 1.255", "O -0.361 1.004 0.923", "O 3.198 1.263 -1.954", "O -2.085 -1.249 2.456", "O -0.565 -2.735 0.781", "H -0.198 -2.144 0.065", "H 1.251 -1.203 -1.334", "H -2.423 -0.225 -1.620", "H -2.389 0.846 0.302", "H 1.863 1.713 1.310", "H 2.303 0.867 -0.060", "H -2.952 -1.680 2.508", "H 0.212 -3.097 1.234", "H 3.345 0.471 -2.492", "H 2.229 1.459 -2.049", "H -2.157 0.173 1.752", "H 1.859 0.048 1.337", "H 0.280 2.635 -1.886", "H -1.537 -1.825 1.856"], "the products' complex": ["O -0.640 1.932 -2.801", "Al -0.111 1.233 -1.279", "O 1.418 1.932 -0.711", "O -1.411 1.373 -0.095", "N 0.684 -1.174 1.792", "O 1.153 -1.824 0.641", "O -2.043 -2.164 -1.086", "O -1.999 -0.787 1.364", "O 1.948 1.277 1.816", "O 0.153 -0.535 -1.379", "H 0.025 2.066 -3.490", "H 1.560 2.874 -0.877", "H -1.639 2.252 0.235", "H -2.149 -1.419 0.627", "H 0.774 -1.298 -0.147", "H 1.164 -0.235 1.898", "H 0.920 -1.769 2.596", "H -1.249 -1.601 -1.268", "H -1.709 -3.073 -1.086", "H -1.849 0.073 0.881", "H 1.801 1.563 0.867", "H 2.908 1.186 1.912", "H -0.371 -1.050 1.740", "H 0.659 -0.833 -2.149"], "saddle 3": ["O 1.280 3.044 -1.591", "Al 0.879 1.446 -1.112", "O -0.126 0.565 -2.196", "O 0.116 -1.225 2.211", "N -1.066 1.762 1.012", "O 0.961 0.889 0.541", "O 2.273 0.339 -0.389", "O -0.894 -1.929 -1.388", "O 1.485 -2.443 0.061", "O -2.306 -1.184 0.824", "H 1.826 3.593 -1.011", "H -0.367 0.937 -3.055", "H 0.464 -0.431 1.754", "H -0.800 -1.291 1.858", "H -1.669 0.937 0.987", "H -1.512 2.530 0.505", "H 1.934 -1.614 -0.190", "H -0.924 2.048 1.980", "H -0.065 -2.217 -0.942", "H -0.659 -1.043 -1.757", "H 1.034 -2.198 0.900", "H 3.035 0.793 0.019", "H -3.024 -1.812 0.993", "H -1.874 -1.495 -0.015"]}, "run_times": ["search by a learned potential (OrbMol-v2) plus a model of solvation, 2 runs (24 atoms): 314 to 735 s each on 32 vCPUs (AMD EPYC).", "convergence of saddles, with the descents to their ends, by B3LYP-D4 in C-PCM water, in PySCF, 5 runs (24 atoms): 282 to 719 s each on 8 vCPUs (AMD EPYC).", "relaxation of the lowest candidates by B3LYP-D4 in C-PCM water, in PySCF, 4 runs (24 atoms): 112 to 351 s each on 8 vCPUs (AMD EPYC, Intel Xeon).", "vibrations by B3LYP-D4 in C-PCM water, in PySCF, 8 runs (24 atoms): 497 to 857 s each on 16 vCPUs (AMD EPYC, Intel Xeon).", "def2-TZVPD single points in PySCF, in four functionals in SMD water, and in ωB97M-V also in C-PCM and a vacuum, 14 runs (3 to 24 atoms): 18 to 756 s each on 4 vCPUs (AMD EPYC, Intel Xeon).", "search by a learned potential (OrbMol-v2) plus a model of solvation, 10 runs (11 to 24 atoms): 47 to 1,097 s each on 16 vCPUs (AMD EPYC, Intel Xeon).", "relaxation of the lowest candidates by B3LYP-D4 in C-PCM water, in PySCF, 5 runs (3 to 13 atoms): 17 to 155 s each on 4 vCPUs (AMD EPYC).", "vibrations by B3LYP-D4 in C-PCM water, in PySCF, 5 runs (3 to 13 atoms): 7 to 201 s each on 4 vCPUs (AMD EPYC, Intel Xeon).", "search by a learned potential (OrbMol-v2) plus a model of solvation, 2 runs (3 to 4 atoms): 10 to 60 s each on 4 vCPUs (AMD EPYC)."]}